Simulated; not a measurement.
{"formula": "Ca2Zn3Ge", "space_group": "Fmmm", "property": "optical response and colour of a metal", "method": {"name": "r²SCAN", "program": "dft", "known_error": "In our tests on 21 metals, its reflectance near 633 nm missed the measured one by 4 percentage points in the median, but by 19 to 28 in copper, TiN and AuAl₂, and in an earlier test by 38 in VN."}, "notes": ["The spectrum is that of independent particles, without local fields or spin–orbit coupling. The free electrons' damping isn't calculated, but taken as 0.1 eV. The transitions between bands are smeared by 0.1 eV, and their lifetimes, which would smooth peaks and dips, are left out.", "A reflectance is a flat surface's at normal incidence, and the colour is that of its mirror reflection in daylight. They and ε are means over polarisations. The film is free-standing and has that mean ε, and the sunlight is AM1.5G. The sphere is far smaller than the wavelength, and a value for a range is a mean over photon energy. The dip is the lowest clear local minimum from 390 to 750 nm, and its place is only rough.", "The lowest plasmon is taken as the first energy at which ε₁ rises through zero with an ε₂ under 2, or under 5 if that zero is sharp. The strongest peak of energy loss can lie far higher. Over 8 eV ε₁ often grazes zero, so the plasmon can be many eV wide, and another zero could have counted. Its energy hasn't been tested against measurement."], "structure": {"cell": {"a": 7.388, "b": 8.883, "c": 15.312}, "sites": [["Ca", "8f", 0.25, 0.25, 0.25], ["Ca", "8g", 0.2454, 0, 0], ["Zn", "8i", 0, 0, 0.1669], ["Zn", "16m", 0, 0.2487, 0.4172], ["Ge", "8i", 0, 0, 0.3353]], "relaxed_in": "r²SCAN", "starting_structure": "a calculated one from the Alexandria database"}, "values": {"unscreened_plasma_energy_of_free_electrons_eV": 3.3, "least_unscreened_plasma_energy_over_polarisations_eV": 3.08, "polarisation_of_plasmon_and_onset": "along a", "lowest_plasmon_eV": 12.66, "interband_onset_eV": null, "reflectance_percent": {"450 nm": 47, "550 nm": 60, "633 nm": 62, "650 nm": 61}, "permittivity_at_633_nm": {"ε1": -4.4, "ε2": 20}, "dip_in_reflectance": {"wavelength_nm": 720, "reflectance_percent": 58}, "interband_ε2": {"0.5 eV": 31, "0.75 eV": 43, "1 eV": 37, "1.25 eV": 30, "1.5 eV": 25, "2 eV": 19, "3 eV": 9.5, "5 eV": 5.4}, "plasmonic_quality_−ε1/ε2_at_633_nm": 0.22, "colour_CIELAB": {"L*": 82, "a*": -2, "b*": 10, "C*": 11}, "sunlight_absorbed_by_an_opaque_piece_percent": 41, "daylight_through_a_10_nm_film_percent": 27, "width_of_hyperbolic_range_eV": 0.0, "absorption_of_a_small_sphere_in_water_um2_per_um3": {"400 to 700 nm": 22, "700 to 1350 nm": 5.2}, "mean_interband_ε2_from_800_to_2500_nm": 34}, "ground_state": {"method": "r²SCAN", "program": "dft", "energy_above_hull_meV_per_atom": 32, "magnetic_order": "none"}, "notes_on_the_results": {"notes": ["The free electrons' plasma energy is 3.30 eV (3.4 along a, 3.4 along b and 3.1 along c). The plasmon is given for light polarised along a, where the crystal conducts best. That polarisation's ε₁ first rises through zero at 0.54 eV, but with an ε₂ of 32 that is too damped to count as a plasmon. The lowest zero that is sharp, or has little loss, is the plasmon at 12.66 eV.", "Up to 8 eV, the mean ε₂ of the transitions between bands has a local peak of 44 at 0.8 eV. For light polarised along a, the ε₂ of the transitions between bands is already over 1 at 0.3 eV, the lowest energy that is looked at, so no onset is given. A clear window, in which it stays under 1 just above the plasmon, is looked for only where the plasmon lies under 5 eV.", "At 633 nm, by axis, ε is −13 + 12i along a, 2.9 + 24i along b and −3.4 + 25i along c. Depending on the polarisation, it reflects 72% along a, 55% along b and 60% along c, a contrast of 17 points.", "The absorption of a small sphere of it in water has no strong, clear peak between 0.5 and 5 eV, but rises to 85 μm² per μm³ by 5 eV. The sphere's plasmon needs ε₁ near −3.5 and a small ε₂.", "From 1.19 eV to 2.02 eV, ε₁ is negative for one polarisation and positive for another, and that is the widest of several such stretches. But to count as hyperbolic it has to be larger in size than ε₂ in both, and no such range is 0.05 eV wide. Within that stretch it comes nearest at 1.84 eV, where ε is −15 + 15i along a, 5.9 + 20i along b and 1.1 + 25i along c.", "The remaining notes are on the crystal's structure and ground state.", "Another structure of this formula, one from OQMD in space group Pmc2_1, lies 17 meV per atom below the crystal."]}, "run_times": {"this_property": ["r²SCAN single point with independent-particle optics (12 atoms, 256 k-points, 164 bands, k·p interpolation between the k-points): 4.0 min on 4 vCPUs (Intel Xeon)."]}}